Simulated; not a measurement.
{"formula": "Zn2Ti3O8", "space_group": "P4_332", "property": "point defect", "of": {"defect": "Ti on Zn's site"}, "method": {"name": "r²SCAN supercell at one k-point, searched from several starting structures in PBEsol, relaxed in VASP, given its energies by single points in our DFT code, corrected for its size, and set against HSE06's band edges", "program": "VASP 6.6.1 for the supercells' structures, with our DFT code for their energies, our DFT code for the band edges and the permittivity, and pydefect 0.10.1 for the correction", "known_error": "This sort of defect wasn't checked systematically, but donors' levels deeper than 0.1 eV were 0.4 eV from measured ones on average, and anion vacancies' 0.6 eV; formation energies were 0.5 eV off for Schottky and Frenkel pairs, nearly all in halides, and a like calculation of neutral oxygen vacancies was 0.8 eV off. All those tests but the oxygen vacancies' had VASP's energies for the supercells, and not our DFT code's. The cells weren't relaxed again in our DFT code, which would usually change the energies only slightly. A capture's relaxation and emission peak are more sensitive to that."}, "notes": ["Charges from +2 to 0 were calculated, in a supercell of 104 atoms whose images lie 11.8 Å apart. There, at one mean-value k-point, away from Γ, VASP relaxed ten defect structures with PBEsol, and then, with r²SCAN, the best at each charge that the defect held. A relaxation stops, often at its first step in the second functional, once it is predicted to gain under 4 meV more in the first or 8 meV in the second, and that gain is counted. One that runs out of steps may have up to 50 meV left. The size correction (after Kumagai and Oba) uses a static permittivity of 23.", "Where Ti has a partly filled d or f shell, its levels are less sure, since r²SCAN misplaces such a shell.", "Each charge's spin was chosen at a k-point that splits degenerate levels, and in PBEsol unless another came close there, so a higher one may be the true one. Only the nearest neighbours are listed, so longer bonds may be left out. In such a compound of Ti, HSE06's gap may be too wide as well as too narrow, and the levels' depths err with it. The edges' error also passes into the formation energies of charged states, and of those with a shallow or localised carrier.", "The remaining notes are on the crystal's structure and ground state.", "In a wide-gap oxide of Ti, V, Nb, Ta, Mo or W, the gap in r²SCAN is typically 0 to 15% below the measured edge of absorption, by our tests."], "caution": "Some of these results are doubtful; see the notes after them.", "structure": {"cell": {"a": 8.375}, "sites": [["Zn", "8c", 0.2565, 0.2565, 0.2565], ["Ti", "12d", 0.125, 0.3628, 0.8872], ["O", "8c", 0.3916, 0.3916, 0.3916], ["O", "24e", 0.1071, 0.1397, 0.3911]], "relaxed_in": "r²SCAN", "starting_structure": "a calculated one from the Open Quantum Materials Database"}, "values": {"host_band_gap_eV": 4.42, "stable_charges": [2, 1, 0], "further_charges_may_be_stable": true, "transition_levels": [{"charges": "+2/+1", "above_valence_band_eV": 3.92, "below_conduction_band_eV": 0.49, "kind": "electron localised at the defect"}, {"charges": "+1/0", "above_valence_band_eV": null, "below_conduction_band_eV": null}], "formation_energy_with_fermi_level_at_valence_band_top_eV": {"+2": -6.62, "+1": -2.69, "0": null}, "formation_energy_with_fermi_level_in_mid_gap_eV": -2.2, "growth_for_these_energies": {"favours_the_defect": "most", "chemical_potentials_from_elements_at_0_K_eV": {"Ti": -3.23, "Zn": 0.0}, "in_equilibrium_with": ["elemental Zn", "solid TiO₂ from the Materials Project"]}, "opposite_growth": {"chemical_potentials_from_elements_at_0_K_eV": {"Ti": -7.85, "Zn": -2.17}, "in_equilibrium_with": ["O₂ gas at 1000 K and 1 bar", "solid ZnO from the Materials Project"], "adds_to_formation_energy_eV": 2.45}, "unpaired_electrons": {"+2": 0, "+1": 1}, "capture_of_a_carrier": {"charge_before": 1, "captures": "hole", "zero_phonon_line_eV": 3.92, "relaxation_energy_eV": 0.75, "mean_phonon_energy_meV": 79, "huang_rhys_factor": 9.5, "classical_barrier_to_nonradiative_capture_eV": 3.37, "emission_peak_if_radiative_eV": 3.18, "emission_width_at_300_K_eV": 0.6}}, "ground_state": {"method": "r²SCAN", "program": "our DFT code", "energy_above_hull_meV_per_atom": 0, "magnetic_order": "none"}, "notes_on_the_results": {"notes": ["Aligned by the mean electrostatic potential, HSE06's valence-band top lies 0.75 eV below r²SCAN's, and its conduction-band bottom 0.56 eV above r²SCAN's, whose gap is 3.11 eV with the supercell's settings. Unless it is said below, a deep level stays put while those edges move, so its depth changes by that edge's shift.", "The formation energies and levels are from single points in our DFT code with r²SCAN, at the same k-point, on the structures that VASP relaxed: the perfect cell's and the defect's at a charge of +2, and also as the trapped electron distorts it. The elements' energies are our DFT code's too, as the chemical potentials are. The structures, the spins, the orbitals that decide which states count, the band masses and the relaxation that follows a capture are VASP's. So are r²SCAN's own gap and band edges above, and the energy by which the perfect crystal traps a carrier, which therefore compares only roughly with the energies here.", "At the level (+2/+1) the electron is localised on a single Ti (one with 6 O neighbours). Its energy is taken from the orbital that it fills, in the distorted cell with that orbital empty, since r²SCAN would spread it out, and moves with the conduction-band bottom from r²SCAN to HSE06. The level (+1/0) isn't given: a further electron may well be held like the one before it, but this method can't show how deeply. It isn't known whether the defect can turn negative.", "At a charge of +2, it has 4 O at 1.83 Å, where Zn had 4 O at 1.95 Å. At a charge of +1 the defect has the localised electron. 75% of its orbital is on one Ti. The Ti's 6 bonds to O, of 1.86 to 2.06 Å, lengthen by between 0.02 and 0.12 Å.", "At a charge of +1 the defect can capture a hole from the valence-band top, which frees 3.92 eV. The atoms then move, by 1.2 amu^½ Å in mass-weighted distance, and give 0.75 eV to phonons, so the emission peaks at 3.18 eV. Of that relaxation, 0.29 eV is the correction for the cell's size, mostly for the ions' polarisation beyond it. The motion and its forces are only those within the cell. By the forces that set off that motion, the phonons' mean energy is 79 meV, and so the Huang–Rhys factor is 9.5. That makes the band 0.57 eV wide at half its height in the cold, and 0.60 eV at 300 K. The two states' parabolas cross 3.4 eV up, which is the classical barrier to capture without light. Any error in HSE06's gap passes into these energies. Stiff modes rule the phonons' mean energy, so the Huang–Rhys factor is a lower bound. This isn't the light of a transition within Ti's own d or f shells, which wasn't calculated. The hole is taken from its band's edge, though by this method it first traps itself in this crystal, by 0.45 eV, which would lower the zero-phonon line by as much. In our tests in GaN, this method's emission peaks were 0.15 to 0.9 eV too low.", "These numbers aren't settled, and are only for information. With the Fermi level at the valence-band top, the formation energy came out at 1.70 eV or less at a charge of 0. A bound isn't a run's energy, but that of the next charge with a weakly bound carrier added.", "O₂ is taken as no richer than at 1000 K and 1 bar, and all else is at 0 K. With the Fermi level less than 3.31 eV above the valence-band top its energy is below zero, so it would form until it had pushed the Fermi level back.", "The remaining notes are on the crystal's structure and ground state.", "Learned potentials relaxed some other structures of this formula and put them higher, and DFT didn't calculate them, so one may still be lower."]}, "run_times": {"this_property": ["Our DFT code, r²SCAN single point, 4 runs: from 46 s (52 atoms, 3×3×3 k-mesh) to 2.5 min (104 atoms, 1 k-point) on 4 vCPUs (Intel Xeon), summing to 6.1 min.", "Our DFT code, HSE06 single point with band energies (52 atoms, 3×3×3 k-mesh, bands at 1 k-point): 3.3 min on 32 vCPUs (AMD EPYC).", "Our DFT code, r²SCAN single point with band energies (52 atoms, 32 k-points, bands at 4 k-points): 13 s on 16 vCPUs (AMD EPYC).", "Our DFT code, r²SCAN single point with band energies (52 atoms, 32 k-points, bands at 12 k-points): 43 s on 4 vCPUs (Intel Xeon).", "Our DFT code, r²SCAN DFPT Γ-point phonons, permittivity and Born charges with their ground state (52 atoms, 3×3×3 k-mesh, further k-points of its own for the field's response): 6.8 min on 4 vCPUs (AMD EPYC 9R45).", "pydefect, finite-size charge corrections, 15 runs: 2 to 4 s each on 4 vCPUs (AMD EPYC), summing to 42 s.", "Its runs, timed or not, include those on the perfect crystal, and any on an element, but not those behind its hull of competing phases."]}}